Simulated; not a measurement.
{"formula": "MnPtO4", "space_group": "P2_1/c", "property": "a calculation that gave no result", "of": {"calculation": "magnetocrystalline anisotropy", "settings": {"functional": "r2SCAN", "self-consistent": false}}, "method": {"name": "magnetocrystalline anisotropy, for the crystal as relaxed in r²SCAN+U (U = 1.7 eV on Mn)", "program": "dft"}, "notes": ["The remaining notes are on the crystal's structure and ground state.", "In our tests on oxides, the gap in r²SCAN with a U missed measured ones by 0.5 eV on average, and was about as often too wide as too narrow.", "r²SCAN+U can choose the wrong magnetic order, or give one to a crystal that really has none."], "structure": {"cell": {"a": 5.301, "b": 4.554, "c": 5.313, "beta": 110.84}, "sites": [["Mn", "2a", 0, 0, 0], ["Pt", "2d", 0.5, 0, 0.5], ["O", "4e", 0.1307, 0.1807, 0.3439], ["O", "4e", 0.3518, 0.6549, 0.6247]], "relaxed_in": "r²SCAN+U (U = 1.7 eV on Mn)", "starting_structure": "a calculated one from the Alexandria database"}, "ground_state": {"method": "r²SCAN+U", "program": "dft", "energy_above_hull_meV_per_atom": 6, "magnetic_order": "antiferromagnetic"}, "notes_on_the_results": {"notes": ["The anisotropy is not settled, since spin–orbit coupling cants the spins or mixes the levels too strongly for second variation to hold. Second variation gives K = 40.97 MJ/m³, which isn't given as a value. Spin–orbit coupling is added to the collinear state by second variation. In r²SCAN the spin moments within atomic spheres are Mn ±2.44 μB. This calculation leaves out the U, so its moments and gap differ from the ground state's. Without spin–orbit coupling, and on a rough k-mesh, the gap is about 0.5 eV. The finest k-mesh has 1,008 points, with 76 empty bands and a smearing of 0.05 eV."]}, "run_times": {"this_calculation": ["r²SCAN single point with force-theorem magnetic anisotropy, 2 runs (12 atoms, 126 k-points, spin-polarised): 33 s and 2.0 min (1,008-point k-mesh for the non-self-consistent bands) on 16 vCPUs (AMD EPYC).", "pymatgen, Ewald sums of magnetic dipoles: 1 s on 4 vCPUs (Intel Xeon).", "Together these used 41 vCPU-minutes."]}}